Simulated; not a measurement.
{"formula": "MgIn2SnAs4", "space_group": "I-42m", "property": "point defect", "of": {"defect": "C on As's site"}, "method": {"name": "r²SCAN+rVV10 supercell at one k-point, searched from several starting structures in PBEsol, corrected for its size, and set against HSE06's band edges", "program": "VASP 6.6.1, with our DFT code for the band edges and the permittivity, and pydefect 0.10.1 for the correction", "known_error": "Twenty-four acceptors' levels were 0.26 eV from measured ones on average, and mostly too deep; formation energies were 0.5 eV off for Schottky and Frenkel pairs, nearly all in halides, and a like calculation of neutral oxygen vacancies was 0.8 eV off."}, "notes": ["Charges from +1 to −1 were calculated, in a supercell of 48 atoms whose images lie 11.3 Å apart. There, at one mean-value k-point, away from Γ, VASP relaxed ten defect structures with PBEsol, and then, with r²SCAN+rVV10, the best at each charge that the defect held. A relaxation stops, often at its first step in the second functional, once it is predicted to gain under 4 meV more in the first or 8 meV in the second, and that gain is counted. One that runs out of steps may have up to 50 meV left. The size correction (after Kumagai and Oba) uses a static permittivity of 13.5 to 13.7 by axis.", "Only the nearest neighbours are listed, so longer bonds may be left out."], "caution": "Some of these results are doubtful; see the notes after them.", "values": {"host_band_gap_eV": 0.92, "stable_charges": [0, -1], "transition_levels": [{"charges": "0/-1", "above_valence_band_eV": 0.03, "below_conduction_band_eV": 0.89, "kind": "shallow acceptor"}], "formation_energy_with_fermi_level_at_valence_band_top_eV": {"0": 3.41, "-1": 3.44}, "formation_energy_with_fermi_level_in_mid_gap_eV": 2.98, "growth_for_these_energies": {"favours_the_defect": "most", "chemical_potentials_from_elements_at_0_K_eV": {"C": 0.0, "As": -0.23}, "in_equilibrium_with": ["elemental C", "elemental Sn", "solid InAs from the Materials Project", "solid Mg₃As₂ from the Materials Project"]}}, "structure": {"cell": {"a": 6.075, "c": 12.02}, "sites": [["Mg", "2a", 0, 0, 0], ["In", "4d", 0, 0.5, 0.25], ["Sn", "2b", 0, 0, 0.5], ["As", "8i", 0.2493, 0.2493, 0.1229]], "relaxed_in": "r²SCAN+rVV10", "starting_structure": "a calculated one, made by putting other elements into a structure from the Materials Project or the Crystallography Open Database and relaxing it with the learned potential PET-OMat"}, "ground_state": {"method": "r²SCAN+rVV10", "program": "our DFT code", "energy_above_hull_meV_per_atom": 0, "magnetic_order": "none"}, "notes_on_the_results": {"notes": ["Aligned by the mean electrostatic potential, HSE06's valence-band top lies 0.16 eV below r²SCAN+rVV10's, and its conduction-band bottom 0.13 eV above r²SCAN+rVV10's, whose gap is 0.63 eV with the supercell's settings. These values leave out spin–orbit coupling, which narrows the ground state's gap by 0.10 eV. Unless it is said below, a deep level stays put while those edges move, so its depth changes by that edge's shift.", "The level (0/−1) is shallow: no deeper state of its hole was found by a search that began in PBEsol, and a hydrogen-like model with a calculated band mass of 0.39 free-electron masses binds it by roughly 0.029 eV.", "At a charge of −1, it has 1 Sn at 2.17 Å, 1 Mg at 2.18 Å and 2 In at 2.24 Å, where As had 1 Mg at 2.60 Å, 1 Sn at 2.61 Å and 2 In at 2.64 Å.", "With the Fermi level at the valence-band top, the formation energy is 4.57 eV at a charge of +1. By these runs that charge is never stable, and in a larger cell the defect may not keep it.", "The remaining notes are on the crystal's structure and ground state.", "At its size, the gap in r²SCAN+rVV10 is typically 20 to 40% too narrow, by our tests, and can be under half the real one."]}, "run_times": {"this_property": ["Our DFT code, r²SCAN single point, 2 runs (8 atoms): 7 s (75 k-points) and 7 s (200 k-points) on 4 vCPUs.", "Our DFT code, r²SCAN single point with band energies, 3 runs (8 atoms): from 8 s (5×5×5 k-mesh, bands at 3 k-points) to 20 s (5×5×5 k-mesh, bands at 70 k-points) on 4 vCPUs, summing to 36 s.", "Our DFT code, HSE06 single point (8 atoms, 75 k-points): 20 s on 16 vCPUs (AMD EPYC).", "Our DFT code, r²SCAN DFPT Γ-point phonons, permittivity and Born charges with their ground state (8 atoms, 200 k-points, further k-points of its own for the field's response): 6 s on one H100 GPU.", "pydefect, finite-size charge corrections, 9 runs: 2 to 3 s each on 4 vCPUs (AMD EPYC), summing to 19 s.", "Its runs, timed or not, include those on the perfect crystal, and any on an element, but not those behind its hull of competing phases."]}}